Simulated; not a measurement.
{"formula": "CaZn3Sb3", "space_group": "P6_3/m", "property": "electric field gradients and quadrupole couplings", "method": {"name": "r²SCAN+rVV10", "program": "dft", "known_error": "In our tests on 74 crystals, 83 quadrupole couplings of various elements lay typically 10% from the measured ones, and within 25% four times in five, though small ones can be far off."}, "notes": ["The gradients are for atoms at rest. Vzz is the tensor's principal value of largest size. A coupling is the size of eQVzz/h, for the isotope's tabulated quadrupole moment Q (Stone, IAEA, INDC(NDS)-0833, 2021).", "Spin–orbit coupling is left out, which can move the gradients at and beside Sb. In our tests it moved some heavy elements' by next to nothing, and Bi's in Bi₂Se₃ by over half."], "caution": "Some of these results are doubtful; see the notes after them.", "values": {"sites": {"Ca": {"Vzz_1e21_V_per_m2": -0.99, "asymmetry": 0.0, "isotope": "43Ca", "quadrupole_coupling_size_MHz": 0.974, "highest_NQR_line_MHz": 0.209}, "Zn": {"Vzz_1e21_V_per_m2": -1.05, "asymmetry": 0.44, "isotope": "67Zn", "quadrupole_coupling_size_MHz": 3.11, "highest_NQR_line_MHz": 0.9}, "Sb": {"Vzz_1e21_V_per_m2": 5.05, "asymmetry": 0.6, "Vzz_axis": "at right angles to c", "isotope": "121Sb", "quadrupole_coupling_size_MHz": 66.3, "highest_NQR_line_MHz": 18.7}}}, "structure": {"cell": {"a": 10.453, "c": 4.284}, "sites": [["Ca", "2c", "1/3", "2/3", 0.25], ["Zn", "6h", 0.4213, 0.0618, 0.25], ["Sb", "6h", 0.4011, 0.3012, 0.25]], "relaxed_in": "r²SCAN+rVV10", "starting_structure": "a calculated one from the Alexandria database"}, "ground_state": {"method": "r²SCAN+rVV10", "program": "dft", "energy_above_hull_meV_per_atom": 142, "magnetic_order": "none"}, "notes_on_the_results": {"notes": ["At Sb, a coarser mesh of k-points changes the gradient by 6%.", "By Löwdin's projections, Sb's p orbital along the axis of Vzz holds 1.40 electrons, and the two across it 1.43 each on average. These counts move charge from anions to cations, so they compare only between sites with like neighbours, and to about 0.03 electron. In our tests an imbalance of under 0.2 electron followed the gradient poorly.", "At Ca and Zn, a coarser mesh of k-points may change the gradient by up to a quarter, or by 0.04 × 10²¹ V/m² where it is small."]}, "run_times": {"this_property": ["r²SCAN+rVV10 single point with electric field gradients, 2 runs (14 atoms): 18 s (540 k-points) and 22 s (300 k-points) on 16 vCPUs (Intel Xeon).", "r²SCAN+rVV10 single point (14 atoms, 300 k-points): 9 s on 16 vCPUs (AMD EPYC).", "Together these used 13 vCPU-minutes."]}}